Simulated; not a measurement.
{"formula": "Ca3GeO", "space_group": "Pm-3m", "property": "surface energy and band edges", "of": {"face": "(1 0 0)", "terminations": ["Ca2O, with CaGe at 2.35 Å beneath it as cut", "CaGe, with Ca2O at 2.35 Å beneath it as cut"]}, "method": {"name": "r²SCAN on a slab", "program": "dft"}, "notes": ["The cut breaks 18.1 Ca–Ge (3.33 Å) and 4.5 Ca–O (2.35 Å) bonds per nm², for the two new faces together.", "The slab's two sides differ, so its energy and stress are their means, and any pair of numbers is in the order of the terminations.", "The slab is bare and stoichiometric. A learned potential (PET-OMat) chose its cut.", "The remaining notes are on the crystal's structure and ground state.", "A measured crystal that otherwise matches it is reported with a distortion to a lower symmetry, which the calculated one lacks."], "caution": "Some of these results are doubtful; see the notes after them.", "values": {"mean_surface_energy_J_per_m2": null, "ionisation_energy_eV": null, "electron_affinity_eV": null}, "structure": {"cell": {"a": 4.704}, "sites": [["Ca", "3c", 0, 0.5, 0.5], ["Ge", "1a", 0, 0, 0], ["O", "1b", 0.5, 0.5, 0.5]], "relaxed_in": "r²SCAN", "starting_structure": "a calculated one from the Materials Project", "slab": {"atoms": 25, "thickness_A": 23.5, "surface_cell": {"a": 4.7, "b": 4.7, "gamma": 90.0}}}, "ground_state": {"method": "r²SCAN", "program": "dft", "energy_above_hull_meV_per_atom": 0, "magnetic_order": "none"}, "notes_on_the_results": {"notes": ["As cut, the slab seems to have an electric field inside, from a polar cut or from charge that passes between its sides, and it wasn't relaxed. Another termination of this face needn't have one. Such a field tilts a slab's levels, and makes its energy depend on its thickness. So its figures are unreliable, and none is given as a value.", "The remaining notes are on the crystal's structure and ground state.", "In r²SCAN, a gap as narrow as this crystal's is often half the real one, or less."], "on_the_method": {"known_error": "None applies, since it gives no value."}}, "run_times": {"this_property": ["The learned potential PET-OMat, first guess at the structure, which DFT may not use (5 atoms): 10 s on 4 vCPUs (Intel Xeon).", "The learned potential PET-OMat, screening and relaxations of candidate slabs, 3 runs (at most 128 atoms): from 30 s (1 face) to 2.5 min (7 faces) on 16 vCPUs, summing to 3.9 min.", "r²SCAN relaxation in a fixed cell, 7 runs (cell with vacuum): from 2.0 min (25 atoms, 20 k-points, 6 steps) to 22 min (90 atoms, 9 k-points, 8 steps) on 16 vCPUs (AMD EPYC), summing to 60 min.", "r²SCAN single point, 10 runs: from 8 s (5 atoms, 330 k-points) to 2.4 min (25 atoms, 36 k-points, cell with vacuum) on 4 vCPUs, summing to 6.7 min.", "r²SCAN single point, 10 runs: from 21 s (10 atoms, 1,008 k-points) to 4.9 min (45 atoms, 72 k-points, cell with vacuum) on 16 vCPUs, summing to 20 min.", "r²SCAN single point with band energies, 2 runs (cell with vacuum): 1.8 min (35 atoms, 30 k-points, bands at 22 k-points) and 12 min (90 atoms, 9 k-points, bands at 12 k-points) on 16 vCPUs (AMD EPYC).", "r²SCAN single point with band energies, 2 runs (5 atoms, bands at 1 k-point): 3 s (128 k-points) and 7 s (256 k-points) on 4 vCPUs.", "HSE06 single point, 3 runs: from 9 s (5 atoms, 128 k-points) to 12 min (30 atoms, 15 k-points, cell with vacuum) on 16 vCPUs, summing to 19 min.", "HSE06 single point (60 atoms, 4 k-points, cell with vacuum): 83 min on 32 vCPUs (Intel Xeon).", "HSE06 single point with band energies (5 atoms, 128 k-points, bands at 2 k-points): 15 s on 16 vCPUs (AMD EPYC).", "Together these used 76 vCPU-hours.", "These runs were for 5 cuts of its faces together."]}}